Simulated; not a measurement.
{"formula": "BaRu3O9", "space_group": "P2_1/m", "property": "orbital make-up of the electronic states", "method": {"name": "r²SCAN, with Löwdin's projections of the states", "program": "our DFT code", "known_error": "In our tests on 61 crystals, our DFT code and VASP agreed within 0.05 eV on a centre and 1 point on a share nine times in ten, but another choice of orbitals often changes a share by 10 to 60% of itself, and typically moves a centre by 0.1 eV, or by 0.3 for an early metal's d and 0.7 for a metal's p."}, "notes": ["Our DFT code projects the states on free atoms' orbitals, made orthogonal by Löwdin's method, and our own script averages over energy, so counts and shares are approximate.", "A shell's centre is the mean energy of the middle 80% of its filled states, over all its element's atoms, and its marks are the means around their 10% and 90% points. Its count includes its share of the bonds, so a formally empty shell has one too.", "What a shell has below the lowest energy that is counted, as in the 2s bands of N, O and F, is left out, so its count can be short.", "Energies are from the Fermi level, and states are counted down to −12 eV, or −17 for Ba 5p. A shell may have gaps between its marks, so its centre is a mean and needn't be a level. Weight in a distant band can pull a mark far out, and the centre too.", "Densities of states are of both spins, and are converged to about 5%, except beside narrow peaks and in dips. Those at the Fermi level are averaged over about 0.1 eV, so beside a steep edge they take in its tail.", "The rest of the states lies in shells that aren't named, such as most elements' outer s, or in no orbital, as between the atoms. Most metals' empty p shells aren't projected on, so their neighbours' counts and shares take in part of that weight.", "The empty d shell of Ba is projected on for the shares, and not for the counts.", "The d shell of Ba is wide enough to take in part of the neighbours' states, so its weight at the Fermi level can be too high.", "These states are calculated without spin–orbit coupling, which would split Ba 5p.", "The remaining notes are on the crystal's structure and ground state.", "Without a U, r²SCAN can turn an insulating oxide or halide with moments into a metal.", "r²SCAN can give a metal moments that are too large, or that the real one lacks, and can choose the wrong order."], "caution": "The crystal's structure or ground state is in some doubt; see the notes after the results.", "values": {"filled_shells": {"Ba 5p": {"electrons_per_atom": 5.9, "centre_eV": -11.04, "lower_mark_eV": -11.3, "upper_mark_eV": -8.6}, "Ru 4d": {"electrons_per_atom": 5.6, "centre_eV": -4.76, "lower_mark_eV": -7.6, "upper_mark_eV": -0.7}, "O 2p": {"electrons_per_atom": 4.8, "centre_eV": -3.75, "lower_mark_eV": -7.0, "upper_mark_eV": -1.2}}, "states_at_the_fermi_level_per_eV_per_atom": 0.36, "mean_states_per_eV_per_atom_in_ranges_from_the_fermi_level": {"−1.5 to 0 eV": 0.45, "−0.3 to 0 eV": 0.38, "0 to 0.3 eV": 0.25, "0 to 1.5 eV": 0.51}, "shares_at_the_fermi_level_percent": {"O 2p": 59, "Ru 4d": 39, "Ba 5d": 1, "the rest": 2}, "states_at_the_fermi_level_per_eV_per_atom_of_its_element": {"Ba 5d": 0.032, "Ru 4d": 0.59, "O 2p": 0.3}}, "structure": {"cell": {"a": 5.674, "b": 7.535, "c": 7.824, "beta": 94.09}, "sites": [["Ba", "2e", 0.0312, 0.25, 0.4297], ["Ru", "2a", 0, 0, 0], ["Ru", "4f", 0.4718, 0.0033, 0.6971], ["O", "2e", 0.0393, 0.25, 1.0057], ["O", "2e", 0.4192, 0.25, 0.687], ["O", "2e", 0.4824, 0.25, 0.2967], ["O", "4f", 0.1736, 0.5195, 0.7931], ["O", "4f", 0.2901, 0.526, 0.1276], ["O", "4f", 0.2928, 0.5282, 0.4752]], "relaxed_in": "r²SCAN", "starting_structure": "a calculated one from the Alexandria database"}, "ground_state": {"method": "r²SCAN", "program": "our DFT code", "energy_above_hull_meV_per_atom": 89, "magnetic_order": "antiferromagnetic"}, "notes_on_the_results": {"notes": ["Within 1.5 eV of the Fermi level the density of states, per eV and atom and averaged over about 0.1 eV, is highest (1.15) at +1.00 eV. It stays above half of that from +0.73 to +1.28 eV. Within 1.5 eV of the Fermi level it is lowest (0.039) at +0.35 eV.", "The remaining notes are on the crystal's structure and ground state.", "The ground state leaves out spin–orbit coupling, which is strong on Ru, and can change or remove the moments, and with them the order and any gap."]}, "run_times": {"this_property": ["Our DFT code, r²SCAN single point with density of states, 2 runs (52 atoms, 105 k-points, 540-point k-mesh for the density of states, spin-polarised): 6.1 to 6.7 min each on 16 vCPUs (AMD EPYC).", "Of these, the runs added for the analysis of the shells (methods run: r²SCAN) used 97 vCPU-minutes.", "Of these, the runs added for the analysis of the Fermi level (methods run: r²SCAN) used 1.8 vCPU-hours.", "A calculation may also rest on runs that weren't added for it."]}}